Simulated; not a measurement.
{"formula": "K2NaTlO3", "space_group": "P2_1/c", "property": "electric field gradients and quadrupole couplings", "method": {"name": "r²SCAN", "program": "dft", "known_error": "In our tests on 74 crystals, 83 quadrupole couplings of various elements lay typically 10% from the measured ones, and within 25% four times in five, though small ones can be far off."}, "notes": ["The gradients are for atoms at rest. Vzz is the tensor's principal value of largest size. A coupling is the size of eQVzz/h, for the isotope's tabulated quadrupole moment Q (Stone, IAEA, INDC(NDS)-0833, 2021). A site's number counts its element's sites in the structure's order.", "Spin–orbit coupling is left out, which can move the gradients at and beside Tl. In our tests it moved some heavy elements' by next to nothing, and Bi's in Bi₂Se₃ by over half.", "We haven't compared a gradient at Tl with measurement, so the known error doesn't cover it.", "The remaining notes are on the crystal's structure and ground state.", "The gap in r²SCAN is typically 20 to 30% too narrow, by our tests."], "caution": "Some of these results are doubtful; see the notes after them.", "structure": {"cell": {"a": 6.304, "b": 6.947, "c": 12.024, "beta": 96.18}, "sites": [["K", "4e", 0.0709, 0.1423, 0.1395], ["K", "4e", 0.4252, 0.6647, 0.8589], ["Na", "4e", 0.3602, 0.1236, 0.9126], ["Tl", "4e", 0.1443, 0.6296, 0.0928], ["O", "4e", 0.2022, 0.1016, 0.4648], ["O", "4e", 0.2415, 0.0063, 0.7454], ["O", "4e", 0.2778, 0.6191, 0.5312]], "relaxed_in": "r²SCAN", "starting_structure": "a calculated one from the Materials Project"}, "values": {"sites": {"K1": {"Vzz_1e21_V_per_m2": 2.83, "asymmetry": 0.32, "isotope": "39K", "quadrupole_coupling_size_MHz": 4.13, "highest_NQR_line_MHz": 2.1}, "K2": {"Vzz_1e21_V_per_m2": 3.31, "asymmetry": 0.52, "isotope": "39K", "quadrupole_coupling_size_MHz": 4.82, "highest_NQR_line_MHz": 2.52}, "Na": {"Vzz_1e21_V_per_m2": 0.94, "asymmetry": 0.11, "Vzz_axis": "at 74° to its shortest bond (to O)", "isotope": "23Na", "quadrupole_coupling_size_MHz": 2.37, "highest_NQR_line_MHz": 1.19}, "Tl": {"Vzz_1e21_V_per_m2": 34.2, "asymmetry": 0.72}, "O1": {"Vzz_1e21_V_per_m2": -7.41, "asymmetry": 0.82, "isotope": "17O", "quadrupole_coupling_size_MHz": 4.58, "highest_NQR_line_MHz": 1.25}, "O2": {"Vzz_1e21_V_per_m2": 12.6, "asymmetry": 0.09, "isotope": "17O", "quadrupole_coupling_size_MHz": 7.77, "highest_NQR_line_MHz": 2.33}, "O3": {"Vzz_1e21_V_per_m2": 12.8, "asymmetry": 0.06, "isotope": "17O", "quadrupole_coupling_size_MHz": 7.89, "highest_NQR_line_MHz": 2.37}}}, "ground_state": {"method": "r²SCAN", "program": "dft", "energy_above_hull_meV_per_atom": 1, "magnetic_order": "none"}, "notes_on_the_results": {"notes": ["Among the atoms of Na, Vzz lies along 2 different directions.", "Where the asymmetry is near 1, Vzz's sign and axis say little."]}, "run_times": {"this_property": ["r²SCAN single point with electric field gradients (28 atoms, 80 k-points): 17 s on 16 vCPUs (AMD EPYC)."]}}